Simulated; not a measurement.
{"step": "Si2Cl6* → SiCl2SiCl3* + Cl*", "covered_by": "Cl*, 9 in the cell, or 8.1 a nm²", "face": "CoSi₂(111)", "about": "Part of a network of reactions for the thermal atomic layer deposition of CoSi2 on itself. The slab was cut from the crystal at rev-vdW-DF2's lattice (a = 5.349 Å), and is 10.7 Å thick, with its lowest 50% of atoms held and Si outermost. In rev-vdW-DF2 it had the lowest surface energy of 18 endings of 9 low-index faces that aren't polar, each in its smallest cell, at chemical potentials midway between those of the film's equilibria with its two neighbouring solids. In rev-vdW-DF2's tests of this slab with Cl, CO and an adatom, a finer k-mesh than the energies' moved an energy of adsorption by up to 0.02 eV (1.6%), a wider cell (where the site was the same) by 0.01 eV (1.2%), and more held layers by 0.09 eV (7.5%), where the percentages are of those energies' mean size.", "method": "Plane-wave PAW DFT in our DFT code. rev-vdW-DF2 made the structures and vibrations, from starts that learned potentials proposed, and r²SCAN+rVV10, optB88-vdW and RPBE are single points on those structures. optB88-vdW is close kin to rev-vdW-DF2, so their agreement shows little. RPBE has no dispersion, so it binds large fragments too weakly, to the slab and to each other. A star marks what is adsorbed. Energies are electronic, with no zero-point energy unless they say so. PET-MAD ran with D3 dispersion. The slab is Co36Si72, with its lowest 54 atoms held, in a cell of 1.12 nm² by 32.5 Å, with a dipole correction. Its k-mesh is 2×2 shifted for structures and 3×3 shifted for energies, which are extrapolated from a Gaussian smearing of 0.2 eV. Each energy had a search for lower electronic states. rev-vdW-DF2's also tested for a magnet, and the other methods have spin only where it found one. In a bond or a structure the slab's atoms are marked (s) and the layer's (l), and z is from the slab's highest atom under the layer alone. Atoms count as bonded within 1.22 times the sum of their covalent radii plus 0.1 Å, and hollows of different stacking aren't told apart. Wavenumbers are with the slab held still, so by the reduced mass the stretch of a bond to one of its atoms is too low, by up to about half where that atom is much the lighter. The layer is held still too, so the stretch of a heavy atom's bond to one of its light atoms can be several times too low. The layer's copies are spectators, and whatever the equation names is added to them. Every structure has that same count, which stay whole on the slab but are arranged anew, and its energy is taken against the layer alone, as its own search arranged it, which needn't be the lowest way. What is added can squeeze the spectators into the rest of a small cell, which can cost more than on a wide face at this coverage. Only a metal atom that is added, bare or in a complex, may bond to spectators, and not if one of its ligands is their like. Any other bond to one counts as another species, and so as another step. Whether such a layer would form, or last at a process's temperature, isn't tested here. Each reactant and product is at its lowest found, in a cell of its own with the whole layer. But Si2Cl6* was sought by landing the free molecule, so a lower form may lie behind a barrier. A path may pass through such a form, and the values still count from the given one.", "the_layer_alone_in_rev-vdW-DF2": {"copies_by_their_bonds": {"Cl to 1 Si": 9}, "it_rebuilds_the_face": "It moves atoms of the slab by up to about 0.9 Å."}, "search": "The learned potential PET-MAD began 36 scans and 80 guesses with the bonds half made, tried tops in 96 further arrangements of the spectators, and refined the lowest. DFT tried 1 of its lowest paths, and a lower one may exist. Moves between sites, of the spectators too, are taken to be faster than the step.", "known_errors": ["Against 15 barriers of small molecules on Ru, Rh, Ir and NiAl, derived from measurements (three are those of functionals that match molecular beams, one of them RPBE), the mean absolute error was 0.41 eV (46% of the mean size) in rev-vdW-DF2, 0.50 (55%) in r²SCAN+rVV10, 0.35 (39%) in optB88-vdW and 0.16 (18%) in RPBE. On average rev-vdW-DF2 put the 7 from the gas 0.56 eV (77%) too low, the 5 splittings on the surface 0.29 eV (31%) too low and the 3 recombinations 0.28 eV (22%) too high. In rev-vdW-DF2, 29 differences between them of over 0.2 eV (0.87 on average) were 58% off, and 86% had the right sign. So rev-vdW-DF2 missed our pass mark (0.2 eV and 25%, with differences under 50% off and 85% right in sign). RPBE met it. Trends between faces are barely tested. No measured case had a halogen, a precursor or a large ligand, or was on Mo or a silicide.", "That check is of clean faces. Among spectators only two values were checked, water's binding among O on Ru and CO's barrier to burning among O on Rh (with 0.44 of a layer, against the measured 0.5), and the mean absolute error was 0.18 eV (20% of the mean size) in rev-vdW-DF2, 0.33 (37%) in r²SCAN+rVV10, 0.18 (21%) in optB88-vdW and 0.27 (30%) in RPBE. These are too few for a pass.", "A lower arrangement may exist. A fragment that is no step's reactant has seldom had such a start.", "Of 161 random states and tops on covered faces, a search twice as long from another seed found one lower by over 0.1 eV for 29 (18%), by 1.12 eV at most, and only a higher one for 25. It found one for 1 of the 2 that had none.", "In 14 random cases with no spin in the narrower cells, VASP's r²SCAN+rVV10 gave the saddles' heights over their two ends within 0.008 eV of this program's on average (1.0% of their mean size), and 0.04 eV at worst."], "outcome": "The top is a saddle that was converged on DFT's forces, with a negative curvature along its mode. DFT relaxations from its two sides gave the structures before and after it. Those could stop at 0.05 eV/Å, so either may be a shelf and no true minimum. The saddle's mode hardly changes the reacting Si–Cl distance, so it's mainly another motion, such as a turn, a slide or an approach to the slab.", "top_above_the_reactants_eV": {"covered": {"rev-vdW-DF2": 3.75, "r²SCAN+rVV10": 4.22, "optB88-vdW": 3.71, "RPBE": 5.48, "range": "1.77 eV, 41% of their mean size (0.51 eV without RPBE)"}, "clean": {"rev-vdW-DF2": 0.85, "r²SCAN+rVV10": 0.83, "optB88-vdW": 0.93, "RPBE": 1.33}}, "top_above_the_free_molecule_eV": {"covered": {"rev-vdW-DF2": 3.41, "r²SCAN+rVV10": 3.83, "optB88-vdW": 3.2, "RPBE": 5.64, "range": "2.44 eV, 61% of their mean size (0.63 eV without RPBE)", "signs": "agree"}, "clean": {"rev-vdW-DF2": 0.36, "r²SCAN+rVV10": 0.32, "optB88-vdW": 0.28, "RPBE": 1.71}}, "rise_of_the_top_from_the_clean_face_eV": {"rev-vdW-DF2": 3.05, "r²SCAN+rVV10": 3.51, "optB88-vdW": 2.91, "RPBE": 3.94, "range": "1.03 eV, 31% of their mean size (0.60 eV without RPBE)", "signs": "agree"}, "rates": {"about": "By transition-state theory, at kT/h over the highest in free energy of the top and the two sides, with no tunnelling, diffusion or count of equivalent paths. Where two fragments meet, a constant is per site, and is to be multiplied by both coverages. The adsorbate's atoms vibrate harmonically on a rigid slab, with imaginary modes and those under 50 cm⁻¹ raised to that, which understates the entropy of what is loosely bound. They leave out the layer's own vibrations and the entropy of its arrangements. The products apart have no energy here, so no rise to them is counted.", "°C": [200, 300, 400], "forward": {"rev-vdW-DF2_zero_point_change_to_the_top_eV": -0.02, "rev-vdW-DF2_prefactor_over_the_top_at_300_°C_per_s": "3.6e+11", "log10_rate_constant_per_s": {"rev-vdW-DF2": [-28.2, -21.2, -16.3], "r²SCAN+rVV10": [-33.1, -25.3, -19.8], "optB88-vdW": [-27.7, -20.9, -16.0], "RPBE": [-46.6, -36.5, -29.3], "range": [18.9, 15.6, 13.3], "range_without_RPBE": [5.4, 4.4, 3.8]}}, "from_the_gas": {"about": "Of an ideal gas that is trapped at every collision, and then either leaves or takes this step, on 15 sites a nm². It assumes a free way to where the path begins, which may be a ready hole in the layer, so the real chance may be orders of magnitude lower.", "collisions_per_site_and_s_at_10_Pa": [4900.0, 4500.0, 4100.0], "log10_chance_per_collision_if_the_way_in_is_free": {"rev-vdW-DF2": [-42.0, -35.5, -30.9], "r²SCAN+rVV10": [-46.6, -39.3, -34.1], "optB88-vdW": [-39.8, -33.6, -29.3], "RPBE": [-65.9, -55.2, -47.6], "range": [26.1, 21.6, 18.3], "range_without_RPBE": [6.8, 5.7, 4.8]}}}, "in_rev-vdW-DF2": {"apart": {"Si2Cl6*": "it lies clear of the slab", "Cl*": "Cl to 1 Co and 1 Si"}, "along_the_path": {"before": {"eV_against_the_top_on_the_structures_mesh": -2.11, "parting_Si5–Cl8_Å": 2.07, "bonded": "no bond to the slab"}, "top": {"eV_against_the_top_on_the_structures_mesh": 0.0, "parting_Si5–Cl8_Å": 3.18, "bonded": "Cl to 1 Co and 1 Si"}, "after": {"eV_against_the_top_on_the_structures_mesh": -0.39, "parting_Si5–Cl8_Å": 3.08, "bonded": "Si to 1 Si; Cl to 1 Co and 1 Si"}}, "at_the_top": {"bonds_to_the_slab_Å": {"Cl8–Si(s)": [2.17], "Cl8–Co(s)": [2.27]}, "own_bonds_Å": {"Cl1–Si2": 2.05, "Si2–Cl3": 2.06, "Si2–Cl4": 2.05, "Si2–Si5": 2.43, "Si5–Cl6": 2.08, "Si5–Cl7": 2.08}, "bader_charge_e": -0.65, "bader_charges_e": {"Cl1": -0.7, "Si2": 2.09, "Cl3": -0.71, "Cl4": -0.71, "Si5": 1.42, "Cl6": -0.69, "Cl7": -0.69, "Cl8": -0.65}, "work_function_eV": {"the_layer_alone": 5.96, "with_it": 6.05}, "wavenumbers_cm-1": "20 23 33 37 43 62 73 94 114 122 128 132 171 183 194 198 234 286 319 447 501 511 557 560", "to_the_nearest_spectators_Å": ["Cl8–Cl(l) 3.11", "Cl7–Cl(l) 3.14", "Cl8–Cl(l) 3.19"], "structure_Å": "Cl1 0.00 0.00 7.02; Si2 0.59 0.14 5.06; Cl3 1.55 1.94 4.81; Cl4 1.95 -1.36 4.70; Si5 -1.45 0.09 3.74; Cl6 -2.15 1.94 4.37; Cl7 -2.60 -1.29 4.80; Cl8 0.52 1.31 1.56; Co(s) 1.24 1.74 -0.55; Si(s) -1.13 0.47 0.43; Cl(l) 1.16 4.31 2.08; Cl(l) -3.03 -2.51 1.94; Cl(l) 3.60 0.71 2.09"}}, "notes": ["In RPBE the reactant lies above the free molecule at this structure, so barriers and rates from that state mean little there."], "doubts": ["Some of these results are doubtful; see the notes after them."], "notes_on_the_results": {"doubts": ["Si2Cl6*, with the layer, moves an atom of the slab by about 0.92 Å, so it doesn't simply lie on the face as that was cut.", "Cl*, with the layer, moves an atom of the slab by about 1.49 Å, so it doesn't simply lie on the face as that was cut.", "On a rigid slab the saddle has no imaginary mode, so its lowest one is left out of the rates.", "The top, with the layer, moves an atom of the slab by about 1.42 Å, so it doesn't simply lie on the face as that was cut."]}, "run_times": ["a search for a fragment's layers with the learned potential PET-MAD (126 atoms): 2,509 s on 16 vCPUs (AMD EPYC).", "anneals by molecular dynamics, and relaxations with a learned potential, and not DFT (117 atoms): 111 s on one shared H100.", "relaxations with a learned potential, and not DFT (117 atoms): 1 s on one shared H100.", "rev-vdW-DF2 relaxation of a slab in our DFT code, 3 runs (117 atoms): 76 to 225 s each on 16 vCPUs (AMD EPYC, Intel Xeon).", "rev-vdW-DF2 single point on a slab in our DFT code, with a search for lower electronic states, 4 runs (117 to 125 atoms): 26 to 1,044 s each on 16 vCPUs (AMD EPYC, Intel Xeon).", "a search for a fragment's poses with the learned potential PET-MAD (116 atoms): 670 s on 16 vCPUs (AMD EPYC).", "a search for a step's saddles with the learned potential PET-MAD, 2 runs (116 to 125 atoms): 1,938 to 6,272 s each on 16 vCPUs (AMD EPYC).", "a search for a fragment's poses among spectators with the learned potential PET-MAD (125 atoms): 1,048 s on 16 vCPUs (Intel Xeon).", "rev-vdW-DF2 search for a saddle and its ends in our DFT code, with the learned potential PET-MAD choosing the steps (125 atoms): 1,031 s on 16 vCPUs (Intel Xeon).", "r²SCAN+rVV10 single point on a slab in our DFT code, with a search for lower electronic states, 2 runs (117 to 125 atoms): 320 to 589 s each on 16 vCPUs (Intel Xeon).", "optB88-vdW single point on a slab in our DFT code, with a search for lower electronic states, 2 runs (117 to 125 atoms): 54 to 100 s each on 16 vCPUs (AMD EPYC, Intel Xeon).", "RPBE single point on a slab in our DFT code, with a search for lower electronic states, 2 runs (117 to 125 atoms): 53 to 59 s each on 16 vCPUs (AMD EPYC).", "rev-vdW-DF2 force constants of an adsorbate by finite differences in our DFT code, 2 runs (125 atoms): 360 to 926 s each on 16 vCPUs (AMD EPYC, Intel Xeon)."]}